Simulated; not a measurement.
{"formula": "ZrBe5", "space_group": "P6/mmm", "property": "surface energy and work function", "of": {"face": "(0 0 0 1)", "terminations": ["ZrBe2, with 3 Be at 1.73 Å beneath it as cut", "3 Be, with ZrBe2 at 1.73 Å beneath it as cut"]}, "method": {"name": "r²SCAN on a slab", "program": "dft", "known_error": "In our r²SCAN tests, work functions were 0.2 eV too low on average and up to 0.7 (37 faces of 16 crystals), and five elements' mean surface energies within 21% of measurement; compounds' are untested."}, "notes": ["The surface stress is rough: in our test on one face of a metal, it went from 0.8 to 1.9 N/m with the mesh and the thickness.", "The cut breaks 33.2 Be–Be (2.17 Å), 33.2 Zr–Be (2.86 Å) and 5.5 Zr–Zr (3.46 Å) bonds per nm², for the two new faces together.", "The slab's two sides differ, so its energy and stress are their means, and any pair of numbers is in the order of the terminations.", "The slab is bare and stoichiometric. A learned potential (PET-OMat) chose its cut and starting positions, from which r²SCAN relaxed it, with its middle held. A reconstruction may have been missed, and no other thickness was tried."], "structure": {"cell": {"a": 4.566, "c": 3.456}, "sites": [["Zr", "1a", 0, 0, 0], ["Be", "2c", "1/3", "2/3", 0], ["Be", "3g", 0.5, 0, 0.5]], "relaxed_in": "r²SCAN", "starting_structure": "a calculated one from the Materials Project", "slab": {"atoms": 30, "thickness_A": 17.3, "surface_cell": {"a": 4.57, "b": 4.57, "gamma": 120.0}}}, "values": {"mean_surface_energy_J_per_m2": 2.62, "work_function_eV": [4.43, 4.71], "mean_tensile_surface_stress_averaged_over_directions_N_per_m": 0.9, "outer_atoms_move_out_from_slab_middle_A": [{"Zr": -0.09, "Be": 0.03}, {"Be": -0.12}]}, "ground_state": {"method": "r²SCAN", "program": "dft", "energy_above_hull_meV_per_atom": 0, "magnetic_order": "none"}, "run_times": {"this_property": ["The learned potential PET-OMat, first guess at the structure, which DFT may not use (6 atoms): 8 s on 4 vCPUs (AMD EPYC).", "The learned potential PET-OMat, screening and relaxations of candidate slabs, 3 runs (at most 112 atoms): from 41 s (1 face) to 2.8 min (12 faces) on 16 vCPUs (AMD EPYC), summing to 4.2 min.", "r²SCAN relaxation in a fixed cell, 5 runs (cell with vacuum): from 14 s (30 atoms, 64 k-points, 5 steps) to 2.5 min (60 atoms, 35 k-points, 6 steps) on 16 vCPUs, summing to 5.8 min.", "r²SCAN single point, 6 runs: from 17 s (30 atoms, 144 k-points, cell with vacuum) to 1.8 min (60 atoms, 70 k-points, cell with vacuum) on 16 vCPUs (Intel Xeon), summing to 5.2 min.", "r²SCAN single point, 3 runs (6 atoms): from 17 s (2,736 k-points) to 30 s (3,600 k-points) on 4 vCPUs (Intel Xeon), summing to 76 s.", "Together these used 4.1 vCPU-hours.", "These runs were for 5 cuts of its faces together."]}}